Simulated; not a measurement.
{"formula": "AgBiSnSe4", "space_group": "Imma", "property": "Bader charges", "method": {"name": "r²SCAN+rVV10, with Bader's analysis of the density", "program": "our DFT code", "known_error": "In our tests on over 100 crystals, our DFT code's and VASP's mean charges of an element differed by 0.01 e in the median, and by about 0.3 e at most, in perchlorates, where our DFT code's match a calculation with all the electrons."}, "notes": ["A Bader charge is not an oxidation state: in a salt it's usually smaller, and in an alloy it also counts how the atoms share the space.", "Our own script averages the atoms' charges, and gives any maximum of the density on a bond between two like atoms of a non-metal or metalloid to those atoms.", "Electrons between the atoms, as in an electride, count as an atom's unless the density has a maximum there.", "The values leave out spin–orbit coupling.", "The remaining notes are on the crystal's structure and ground state.", "r²SCAN+rVV10 puts Cu's and Ag's filled d levels too high, so such a compound's gap is typically 0.6 to 1.1 eV too narrow, and can close."], "structure": {"cell": {"a": 8.159, "b": 8.252, "c": 11.492}, "sites": [["Ag", "4e", 0, 0.25, 0.6268], ["Bi", "4a", 0, 0, 0], ["Sn", "4c", 0.25, 0.25, 0.25], ["Se", "8h", 0, 0.023, 0.2544], ["Se", "8i", 0.2501, 0.25, 0.0164]], "relaxed_in": "r²SCAN+rVV10", "starting_structure": "a calculated one from the Alexandria database"}, "values": {"mean_charges_e": {"Ag": 0.38, "Bi": 1.17, "Sn": 1.36, "Se": -0.73}, "mean_basin_volumes_Å3": {"Ag": 24.7, "Bi": 23.5, "Sn": 17.6, "Se": 31.9}}, "ground_state": {"method": "r²SCAN+rVV10", "program": "our DFT code", "energy_above_hull_meV_per_atom": 39, "magnetic_order": "none"}, "run_times": {"this_property": ["Our DFT code, r²SCAN+rVV10 single point with Bader charges (14 atoms, 6×6×6 k-mesh): 32 s on 16 vCPUs (AMD EPYC)."]}}